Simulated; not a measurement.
{"formula": "LiGdPtSn", "space_group": "F-43m", "property": "relaxed structure and formation energy", "method": {"name": "r²SCAN", "program": "dft", "known_error": "On alloys and other crystals with few anions or none in our tests, it missed measured formation enthalpies by 0.05 eV per atom and volumes by 1.5% on average. Its competing phases and elements may have used any of our builds. Put on one zero, their energies agreed within 0.13 meV per atom in nine of ten, but about one magnetic run in fifty ended in another state."}, "notes": ["A learned potential took the relaxation's first steps, and DFT finished it. No distortion of lower symmetry was looked for, except any that an order of spins or orbitals brings, so the crystal may be unstable against one.", "The values with spin–orbit coupling rest on a further run, with no atom moved and the spins started along c. All the others leave it out.", "The hull is built from a list of measured and predicted phases of these elements, in the same method. Most of those were relaxed by a learned potential and then loosely by DFT, which in a few left the potential's cell as it was.", "In our tests the cohesive energies of 22 transition metals missed by 0.4 eV per atom on average, and a compound carries its elements' errors in proportion.", "Our list of phases has no other structure of this formula, so none was compared.", "Its gap is called direct or indirect in the zone of the magnetic cell, which is twice as large as the crystal's primitive cell and folds its bands.", "In an intermetallic compound, boride, carbide or silicide of a transition metal, the gap in r²SCAN can be too wide as well as too narrow.", "r²SCAN can choose the wrong magnetic order, or give one to a crystal that really has none."], "structure": {"cell": {"a": 6.743}, "sites": [["Li", "4a", 0, 0, 0], ["Gd", "4c", 0.25, 0.25, 0.25], ["Pt", "4b", 0.5, 0.5, 0.5], ["Sn", "4d", 0.75, 0.75, 0.75]], "relaxed_in": "r²SCAN", "before_relaxation": {"source": "a calculated one from the Open Quantum Materials Database", "space_group": "F-43m", "cell": {"a": 6.766}, "sites": [["Li", "4a", 0, 0, 0], ["Gd", "4c", 0.25, 0.25, 0.25], ["Pt", "4b", 0.5, 0.5, 0.5], ["Sn", "4d", 0.75, 0.75, 0.75]]}}, "values": {"formation_energy_eV_per_atom": -0.946, "energy_above_hull_meV_per_atom": 0, "cohesive_energy_eV_per_atom": 4.58, "band_gap_eV": 0.82, "gap_is_direct": false, "least_direct_gap_eV": 1.25, "density_g_per_cm3": 10.35, "volume_Å3_per_atom": 19.16, "magnetic_order": "antiferromagnetic", "kind_of_order_is_decided_in_this_method": true, "net_moment_μB_per_formula_unit": 0.0, "formation_energy_with_spin_orbit_eV_per_atom": -0.937, "band_gap_with_spin_orbit_eV": 0.84, "dimensions_of_bonding": 3, "is_polar": false, "nearest_neighbours_Å": {"Gd–Pt": 2.92, "Li–Gd": 2.92, "Li–Sn": 2.92}, "neighbours": {"Li": "4 Gd at 2.92 Å, 4 Sn at 2.92 Å and 6 Pt at 3.37 Å", "Gd": "4 Pt at 2.92 Å, 4 Li at 2.92 Å and 6 Sn at 3.37 Å", "Pt": "4 Gd at 2.92 Å, 4 Sn at 2.92 Å and 6 Li at 3.37 Å", "Sn": "4 Li at 2.92 Å, 4 Pt at 2.92 Å and 6 Gd at 3.37 Å"}, "lowest_mixture_of_other_formulas": [{"formula": "GdPtSn", "space_group": "P-62m", "share_of_atoms": 0.5, "formation_energy_eV_per_atom": -1.136, "structure_is_from": "the Materials Project"}, {"formula": "Li3Sn", "space_group": "R-3m", "share_of_atoms": 0.333, "formation_energy_eV_per_atom": -0.432, "structure_is_from": "our own calculations"}, {"formula": "GdPt", "space_group": "Pnma", "share_of_atoms": 0.167, "formation_energy_eV_per_atom": -1.279, "structure_is_from": "the Materials Project"}], "energy_above_that_mixture_meV_per_atom": -21}, "notes_on_the_results": {"notes": ["The formation energy is relative to bcc Li, ferromagnetic hcp Gd, fcc Pt and grey Sn.", "The relaxed crystal is itself among the listed phases, one from Alexandria."]}, "run_times": {"relaxation_and_ground_state": ["The learned potential PET-OMat, first guess at the structure, which DFT may not use (4 atoms): 8 s on 4 vCPUs (Intel Xeon).", "r²SCAN single point, 9 runs (spin-polarised): from 7 s (4 atoms, 6×6×6 k-mesh, light settings) to 30 s (16 atoms, 64 k-points, light settings) on 4 vCPUs (Intel Xeon), summing to 2.1 min.", "r²SCAN relaxation (4 atoms, 6×6×6 k-mesh, spin-polarised, 3 steps): 11 s on 4 vCPUs (Intel Xeon).", "r²SCAN single point with band energies (8 atoms, 256 k-points, bands at 100 k-points, spin-polarised): 41 s on 16 vCPUs (Intel Xeon).", "r²SCAN single point with band energies, 3 runs (8 atoms, spin-polarised): from 19 s (108 k-points, bands at 12 k-points) to 47 s (256 k-points, bands at 47 k-points) on 4 vCPUs (Intel Xeon), summing to 1.7 min.", "r²SCAN+SOC single point with band energies (8 atoms, 108 k-points, bands at 12 k-points): 11 s on 16 vCPUs (AMD EPYC).", "Together these used 30 vCPU-minutes."]}}